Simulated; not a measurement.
{"formula": "CuZn2", "space_group": "Pnma", "property": "Bader charges", "method": {"name": "r²SCAN, with Bader's analysis of the density", "program": "our DFT code", "known_error": "In our tests on over 100 crystals, our DFT code's and VASP's mean charges of an element differed by 0.01 e in the median, and by about 0.3 e at most, in perchlorates, where our DFT code's match a calculation with all the electrons."}, "notes": ["A Bader charge is not an oxidation state: in a salt it's usually smaller, and in an alloy it also counts how the atoms share the space.", "Our own script averages the atoms' charges, and gives any maximum of the density on a bond between two like atoms of a non-metal or metalloid to those atoms.", "Electrons between the atoms, as in an electride, count as an atom's unless the density has a maximum there."], "caution": "The crystal's structure or ground state is in some doubt; see the notes after the results.", "structure": {"cell": {"a": 4.6, "b": 4.239, "c": 7.936}, "sites": [["Cu", "4c", 0.1731, 0.25, 0.1662], ["Zn", "4c", 0.1528, 0.25, 0.8316], ["Zn", "4c", 0.1683, 0.25, 0.4927]], "relaxed_in": "r²SCAN", "starting_structure": "a calculated one from the Alexandria database"}, "values": {"mean_charges_e": {"Cu": -0.19, "Zn": 0.09}, "mean_basin_volumes_Å3": {"Cu": 13.0, "Zn": 12.9}}, "ground_state": {"method": "r²SCAN", "program": "our DFT code", "energy_above_hull_meV_per_atom": 23, "magnetic_order": "none"}, "notes_on_the_results": {"notes": ["The remaining notes are on the crystal's structure and ground state.", "Learned potentials relaxed some other structures of this formula and put them higher, and DFT didn't calculate them, so one may still be lower."]}, "run_times": {"this_property": ["Our DFT code, r²SCAN single point with Bader charges (12 atoms, 576 k-points): 39 s on 4 vCPUs (Intel Xeon)."]}}